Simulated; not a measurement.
{"title": "Diffusion of Bi through Rh, by vacancies", "series": ["Bi in elemental metals, on the host's site", "Guests in Rh, on the host's site"], "method": "Plane-wave PAW DFT in our DFT code, in a neutral periodic cell of the ideal crystal, of fixed size, at 0 K, with no zero-point energy or spin–orbit coupling. The learned potential PET-OMat-S 1.0 proposed starting structures, and gives none of the values. r²SCAN relaxed them with quicker settings: a 2×2×2 k-mesh, a smearing of 0.2 eV, coarser grids, larger cores for a host's late metals, and plane waves that fade out around 390 eV. r²SCAN's energies are single points at those structures, on a 6×6×6 mesh (interpolated from a coarser one) with that cutoff at 450 eV and a search for lower electronic and magnetic states, and are extrapolated from a smearing of 0.1 eV to none. PBEsol, RPBE and optB86b-vdW gave single points on the coarse mesh, with spin only where r²SCAN has moments and with those structures stretched to each one's own lattice, and take r²SCAN's correction for the mesh.", "search": "The potential found 3 forms and tried 18 paths between them. r²SCAN then made 4 relaxations, screened the saddles that could matter by single points, and made 4 climbing-image elastic bands, from bent starts. No saddle's vibrations were calculated. The search allows one vacancy, within 4.9 Å of the guest, and at most one host atom on a wrong site, so it leaves out clusters of vacancies. This is diffusion through the perfect lattice, while in a real film grain boundaries are often much faster.", "definitions": "The migration barrier is the highest saddle of the lowest path found on which the guest can travel without end, over the defect's lowest form. The pair has to travel as a whole, so the vacancy must also get round the guest, or leave it and come back. A binding energy is positive where the two attract. The activation energies are the highest saddle over the lone guest on its site, with and without the cost of making the vacancy, and hold at low temperature while few guests are paired. But where a vacancy costs less than the binding energy, most guests on these sites are paired in equilibrium, so the one with equilibrium vacancies counts from the pair, and equals the migration barrier. Clusters aren't allowed for. A guest that prefers another sort of site has to pay that difference too. A removed host atom joins the host. A relaxation volume is by how much the defect would swell a free crystal, and directions are on the conventional cell's three axes.", "known_errors": "Against measurements, the main method's activation energies were 7% off on average (0.23 eV, and at worst 32% too low, for Pt in Pt) for self-diffusion in 9 metals, and 6% off on average (0.22 eV, and at worst 17% too high, for Al in Zr) for 14 solutes in Ni, W, Ti and Zr. Differences between guests in one host were off by 0.28 eV, which is 74% of their mean size, and 10 of the 11 over 0.3 eV had the right sign. That misses our mark for the differences. The barrier wasn't checked apart from the other terms. In tests, a final mesh 1.6 times as dense moved 9 barriers by 0.01 eV on average (0.4% of their size, and 0.03 eV at most), and 21 vacancies' formation energies by 0.03 eV on average (1.4% of their size, and 0.13 eV at most). Cells of twice the size moved 14 barriers by 0.09 eV on average (3.0% of their size, and 0.39 eV at most), and 12 vacancies' formation energies by 0.07 eV on average (2.3% of their size, and 0.29 eV at most). VASP in our DFT code's place moved 7 barriers by 0.01 eV on average (0.3% of their size, and 0.02 eV at most), and 4 vacancies' formation energies by 0.01 eV on average (0.3% of their size, and 0.02 eV at most). The search can miss a lower path or form. Of 53 routes that a test searched again, twice as hard and with other potentials, 4 ended with a saddle or a resting form over 0.1 eV lower, and 2 with one that much higher, by up to 23% of the barrier. Binding energies are less sure in proportion. The denser mesh moved 7 of them by 0.03 eV on average (9% of their size, and 0.06 eV at most), and the larger cells moved 10 by 0.04 eV (10%, and 0.14 eV at most).", "host": {"name": "Rh", "structure": "face-centred cubic", "space_group": "Fm-3m (225)", "r²SCAN lattice constants, Å": [3.801, 3.801, 3.801], "r²SCAN bulk modulus, GPa": 280, "supercell": "108 sites, at least 11.4 Å from their images"}, "values": {"migration barrier, eV": {"r²SCAN": 1.98, "PBEsol": 2.14, "RPBE": 1.82, "optB86b-vdW": 1.99}, "vacancy's formation energy, eV": {"r²SCAN": 1.84, "PBEsol": 2.17, "RPBE": 1.76, "optB86b-vdW": 2.04}, "activation energy with equilibrium vacancies, eV": {"r²SCAN": 3.2, "PBEsol": 3.57, "RPBE": 2.94, "optB86b-vdW": 3.35}, "binding energy of the lowest pair, eV": {"r²SCAN": 0.63, "PBEsol": 0.73, "RPBE": 0.63, "optB86b-vdW": 0.68}, "activation energy at a fixed concentration of vacancies, eV": {"r²SCAN": 1.36, "PBEsol": 1.4, "RPBE": 1.19, "optB86b-vdW": 1.31}, "r²SCAN binding energy of a pair 4.66 Å apart, partly with the quicker settings, eV": 0.06, "the path's highest hop that moves the guest": {"in which": "the guest moves 2.27 Å", "its top over the lowest pair, eV": {"r²SCAN": 0.74, "PBEsol": 0.76, "RPBE": 0.65, "optB86b-vdW": 0.71}}, "directions": "That barrier is for travel in all three dimensions.", "agreement": "r²SCAN, PBEsol, RPBE and optB86b-vdW put the migration barrier from 1.82 to 2.14 eV, a spread of 16% of r²SCAN's value."}, "rates": {"about": "Each is log₁₀ of a rate in s⁻¹, as ν exp(−E/kT) with that functional's energy. ν is 3.7 THz, the frequency in a sine-shaped well of the limiting hop's r²SCAN height, length and mass. That leaves out the entropy and the number of equivalent hops, which can add two or more decades, and an error of 0.1 eV is 0.75 decades at 400 °C.", "one pair's passages over the highest saddle": {"100 °C": {"r²SCAN": -14.2, "PBEsol": -16.3, "RPBE": -12.0, "optB86b-vdW": -14.3}, "400 °C": {"r²SCAN": -2.3, "PBEsol": -3.4, "RPBE": -1.1, "optB86b-vdW": -2.3}, "800 °C": {"r²SCAN": 3.3, "PBEsol": 2.5, "RPBE": 4.0, "optB86b-vdW": 3.2}}, "one guest atom's, with equilibrium vacancies": {"100 °C": {"r²SCAN": -30.7, "PBEsol": -35.7, "RPBE": -27.2, "optB86b-vdW": -32.7}, "400 °C": {"r²SCAN": -11.4, "PBEsol": -14.2, "RPBE": -9.5, "optB86b-vdW": -12.5}, "800 °C": {"r²SCAN": -2.5, "PBEsol": -4.2, "RPBE": -1.3, "optB86b-vdW": -3.2}}}, "the lowest form, in r²SCAN": {"form": "The guest is on a site of Rh, 0.21 Å from its centre. Empty site: Rh (2.5 Å from the guest).", "guest's nearest atoms' distances, Å": {"Rh": [2.69, 2.69, 2.69, 2.69, 2.76, 2.76, 2.84, 2.84, 2.84, 2.84, 2.91]}, "guest's Bader charge, e": 0.65, "guest's Bader volume, Å³": 17.4, "guest's moment, μB": 0.0, "relaxation volume, Å³": 3.8, "atoms around the guest (x y z from it, Å)": "Rh 0.14 -1.82 1.97; Rh -1.82 0.14 -1.97; Rh 0.14 -1.82 -1.97; Rh -1.82 0.14 1.97; Rh 2.09 -1.81 0.00; Rh -1.81 2.09 0.00; Rh 2.08 0.15 -1.93; Rh 2.08 0.15 1.93; Rh 0.15 2.08 -1.93; Rh 0.15 2.08 1.93; Rh 2.06 2.06 0.00"}, "the highest saddle, in r²SCAN": {"on a hop in which": "an atom of Rh moves 2.55 Å", "that atom's nearest atoms' distances, Å": {"Rh": [2.45, 2.45, 2.47, 2.49, 2.84, 2.89, 2.97, 3.0]}, "guest's nearest atoms' distances, Å": {"Rh": [2.68, 2.69, 2.7, 2.72, 2.77, 2.77, 2.82, 2.83, 2.83, 2.84, 2.87, 3.37]}, "guest's Bader charge, e": 0.66, "guest's Bader volume, Å³": 16.8, "guest's moment, μB": 0.0, "relaxation volume, Å³": 6.7, "atoms around the guest (x y z from it, Å)": "Rh -1.84 0.05 1.95; Rh 0.12 -1.83 -1.96; Rh -1.84 0.12 -1.96; Rh 0.23 -1.81 2.02; Rh -1.84 2.07 0.01; Rh 2.09 -1.82 0.00; Rh 0.11 2.06 -1.93; Rh 2.06 0.12 -1.93; Rh 0.11 2.05 1.94; Rh 2.07 0.13 1.95; Rh 2.02 2.04 0.01; Rh -1.80 -2.72 0.88"}, "path": {"about": "Energies here are r²SCAN's with the quicker settings, over form A, which is the lowest with the final ones. These hops can be repeated without end, and each round advances the guest by 1.34 Å along [0 1 -1] on average.", "forms": {"A": {"energy, eV": 0.0, "form": "The guest is on a site of Rh, 0.21 Å from its centre. Empty site: Rh (2.5 Å from the guest)."}, "B": {"energy, eV": 0.56, "form": "The guest is on a site of Rh, 0.02 Å from its centre. Empty site: Rh (4.6 Å from the guest)."}}, "hops": [{"from": "A", "to": "B", "in which": "an atom of Rh moves 2.55 Å", "top, eV": 1.89}, {"from": "B", "to": "A", "in which": "an atom of Rh moves 2.55 Å", "top, eV": 1.89}, {"from": "A", "to": "A", "in which": "the guest moves 2.27 Å", "top, eV": 0.74}]}, "run_times": ["r²SCAN relaxation of the perfect supercell, in our DFT code (108 atoms): 53 s on 16 vCPUs (AMD EPYC).", "r²SCAN single points at the full cutoff, on the fine mesh with a search for lower electronic states, and on the coarse mesh, in our DFT code, 2 runs (107 to 108 atoms): 690 to 825 s each on 16 vCPUs (AMD EPYC).", "single points in PBEsol, RPBE, optB86b-vdW, in our DFT code, 2 runs (107 to 108 atoms): 174 to 183 s each on 8 vCPUs (AMD EPYC).", "relaxations of a reference crystal or molecule in each functional, in our DFT code, 4 runs (1 to 6 atoms): 6 to 60 s each on 8 vCPUs (AMD EPYC).", "a search for forms and paths with the learned potential PET-OMat-S 1.0, which only proposes structures (107 atoms): 142 s on 8 vCPUs (AMD EPYC).", "a stretch of the search for the lowest path, which is many r²SCAN relaxations and elastic bands, in our DFT code (107 atoms): 50 s on one H100.", "r²SCAN single points at the full cutoff, on the fine mesh with a search for lower electronic states, and on the coarse mesh, in our DFT code, 4 runs (107 to 108 atoms): 35 to 43 s each on one H100.", "single points in PBEsol, RPBE, optB86b-vdW, in our DFT code, 2 runs (107 to 108 atoms): 11 to 25 s each on one H100.", "a search for single sites' forms with the learned potential PET-OMat-S 1.0, which only proposes structures, 2 runs (107 to 108 atoms): 36 to 76 s each on 4 vCPUs (AMD EPYC, Intel Xeon).", "r²SCAN relaxations of one site, in our DFT code, 2 runs (107 to 108 atoms): 56 to 108 s each on 8 vCPUs (AMD EPYC, Intel Xeon 6975P-C)."]}